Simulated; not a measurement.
{"formula": "Sr2Pt4AgSi3", "space_group": "P-4m2", "property": "relaxed structure and formation energy", "method": {"name": "r²SCAN", "program": "our DFT code", "known_error": "On alloys and other crystals with few anions or none in our tests, it missed measured formation enthalpies by 0.05 eV per atom and volumes by 1.5% on average. Its competing phases and elements may have used any of our builds. Put on one zero, their energies agreed within 0.13 meV per atom in nine of ten, but about one magnetic run in fifty ended in another state."}, "notes": ["A learned potential took the relaxation's first steps, and DFT finished it. No distortion of lower symmetry was looked for, except any that an order of spins or orbitals brings, so the crystal may be unstable against one.", "The values with spin–orbit coupling rest on a further run, with no atom moved. All the others leave it out. In our tests on six compounds, our DFT code and VASP differed by 0.01 eV per atom on average in the coupling's effect on the formation energy.", "The hull is built from a list of measured and predicted phases of these elements, in the same method. Most of those were relaxed by a learned potential and then loosely by DFT, which in a few left the potential's cell as it was.", "In our tests the cohesive energies of 22 transition metals missed by 0.4 eV per atom on average, and a compound carries its elements' errors in proportion.", "The states at the Fermi level are averaged over about 0.1 eV.", "A label such as Pt1 counts that element's sites, in the structure's order.", "The formation energy is relative to fcc Sr (ferromagnetic in r²SCAN, unlike the real metal; the moments lower that metal by about 8 meV per Sr atom), fcc Pt, fcc Ag and diamond Si.", "Our list of phases has no other structure of this formula, so none was compared."], "structure": {"cell": {"a": 4.378, "c": 9.973}, "sites": [["Sr", "2g", 0, 0.5, 0.2531], ["Pt", "1a", 0, 0, 0], ["Pt", "1b", 0.5, 0.5, 0], ["Pt", "2g", 0, 0.5, 0.6473], ["Ag", "1c", 0.5, 0.5, 0.5], ["Si", "1d", 0, 0, 0.5], ["Si", "2g", 0, 0.5, 0.8833]], "relaxed_in": "r²SCAN", "before_relaxation": {"source": "a calculated one from the Alexandria database", "space_group": "P-4m2", "cell": {"a": 4.397, "c": 10.096}, "sites": [["Sr", "2g", 0, 0.5, 0.253], ["Pt", "1a", 0, 0, 0], ["Pt", "1b", 0.5, 0.5, 0], ["Pt", "2g", 0, 0.5, 0.6498], ["Ag", "1c", 0.5, 0.5, 0.5], ["Si", "1d", 0, 0, 0.5], ["Si", "2g", 0, 0.5, 0.8841]]}}, "values": {"formation_energy_eV_per_atom": -0.833, "energy_above_hull_meV_per_atom": 87, "cohesive_energy_eV_per_atom": 5.15, "band_gap_eV": 0.0, "states_at_fermi_level_per_eV_per_atom": 0.47, "unenhanced_sommerfeld_coefficient_mJ_per_K2_per_mol_of_atoms": 1.1, "density_g_per_cm3": 9.97, "volume_Å3_per_atom": 19.11, "magnetic_order": "none", "formation_energy_with_spin_orbit_eV_per_atom": -0.809, "band_gap_with_spin_orbit_eV": 0.0, "states_at_fermi_level_with_spin_orbit_per_eV_per_atom": 0.49, "dimensions_of_bonding": 3, "is_polar": false, "nearest_neighbours_Å": {"Pt–Si": 2.35, "Pt–Ag": 2.64, "Sr–Pt": 3.25}, "neighbours": {"Sr": "8 Pt (4 at 3.25 and 4 at 3.34 Å), 2 Ag at 3.29 Å and 6 Si (2 at 3.29 and 4 at 3.38 Å) [1 more Si at 3.69 Å]", "Pt1 and Pt2": "4 Si at 2.48 Å, 4 Pt at 3.10 Å and 4 Sr at 3.34 Å", "Pt3": "3 Si (1 at 2.35 and 2 at 2.64 Å), 2 Ag at 2.64 Å and 4 Sr at 3.25 Å", "Ag": "4 Pt at 2.64 Å, 4 Si at 3.10 Å and 4 Sr at 3.29 Å [distorted cuboctahedron]", "Si1": "4 Pt at 2.64 Å, 4 Ag at 3.10 Å and 4 Sr at 3.29 Å [distorted cuboctahedron]", "Si2": "5 Pt (1 at 2.35 and 4 at 2.48 Å) and 4 Sr at 3.38 Å [1 more Sr at 3.69 Å]"}, "shortest_distances_of_other_pairs_Å": {"Si–Si": 3.87}, "lowest_mixture_of_other_formulas": [{"formula": "SrPt2Si2", "space_group": "C2/c", "share_of_atoms": 0.5, "formation_energy_eV_per_atom": -1.004, "structure_is_from": "our own calculations"}, {"formula": "SrPt2Si", "space_group": "Cmcm", "share_of_atoms": 0.4, "formation_energy_eV_per_atom": -1.045, "structure_is_from": "our own calculations"}, {"formula": "Ag", "share_of_atoms": 0.1}], "energy_above_that_mixture_meV_per_atom": 87}, "notes_on_the_results": {"notes": ["No lower state came from starting with parallel or opposed spins."]}, "run_times": {"relaxation_and_ground_state": ["The learned potential PET-MAD, first guess at the structure, which DFT may not use (10 atoms): 16 s on 4 vCPUs (AMD EPYC).", "Our DFT code, r²SCAN single point, 11 runs (10 atoms): from 11 s (196 k-points, light settings) to 29 s (192 k-points, spin-polarised, light settings) on 4 vCPUs (AMD EPYC), summing to 3.9 min.", "Our DFT code, r²SCAN single point, 2 runs (20 atoms, spin-polarised, light settings): 18 s (98 k-points) and 27 s (96 k-points) on 16 vCPUs (AMD EPYC).", "Our DFT code, r²SCAN relaxation (10 atoms, 196 k-points, 4 steps): 27 s on 4 vCPUs (AMD EPYC).", "Our DFT code, r²SCAN relaxation (10 atoms, 486 k-points, 6 steps): 16 s on 16 vCPUs (AMD EPYC).", "Our DFT code, r²SCAN single point with band energies (10 atoms, 256 k-points, bands at 126 k-points): 12 s on 16 vCPUs (AMD EPYC).", "Our DFT code, r²SCAN single point with density of states (10 atoms, 147 k-points, 1,176-point k-mesh for the density of states): 10 s on 16 vCPUs (AMD EPYC).", "Our DFT code, r²SCAN+SOC single point with density of states (10 atoms, 147 k-points, 1,176-point k-mesh for the density of states): 41 s on 16 vCPUs (AMD EPYC).", "Together these used 51 vCPU-minutes."]}}